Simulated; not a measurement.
{"formula": "CaCu2S2", "space_group": "P-3m1", "property": "point defect", "of": {"defect": "Co on Cu's site"}, "method": {"name": "HSE06 supercell at one k-point, with the atoms held where r²SCAN left them after a search in PBEsol, and corrected for its size", "program": "VASP 6.6.1, with our DFT code for the band gap and the permittivities, and pydefect 0.10.1 for the correction", "known_error": "Twelve levels of V to Ni in five semiconductors, none an oxide or halide, lay 0.2 eV too near the valence band on average and up to 0.75."}, "notes": ["Charges from +4 to −2 were calculated, in a supercell of 60 atoms whose images lie 10.1 Å apart. There, at one mean-value k-point, away from Γ, VASP relaxed 35 defect structures with PBEsol, and then, with r²SCAN, the best at each charge that the defect held. A relaxation stops, often at its first step in the second functional, once it is predicted to gain under 4 meV more in the first or 8 meV in the second, and that gain is counted. One that runs out of steps may have up to 50 meV left. The size correction (after Kumagai and Oba) uses a static permittivity of 12.3 to 13.0 by axis.", "VASP then ran HSE06 on five of the defect's structures and on the perfect cell, with the atoms held. Those are the states that were stable in r²SCAN or might become so, with any other spin that lay lowest in PBEsol but that neither of the two could hold, and the hybrid hasn't tested any other charge. The valence-band top is the perfect cell's highest level, moved by r²SCAN's step from its k-point to the true top, and the gap of 2.4 eV is HSE06's by our DFT code.", "Where Co has a partly filled d or f shell, its levels are less sure, since its structures and spins come from semilocal functionals, and a hybrid too can misplace such a shell.", "Only the nearest neighbours are listed, so longer bonds may be left out.", "The remaining notes are on the crystal's structure and ground state.", "r²SCAN puts Cu's and Ag's filled d levels too high, so such a compound's gap is typically 0.6 to 1.1 eV too narrow, and can close."], "caution": "Some of these results are doubtful; see the notes after them.", "values": {"host_band_gap_eV": 2.42, "stable_charges": [1, 0], "transition_levels": [{"charges": "+1/0", "above_valence_band_eV": 0.71, "below_conduction_band_eV": 1.71}]}, "structure": {"cell": {"a": 3.894, "c": 6.506}, "sites": [["Ca", "1a", 0, 0, 0], ["Cu", "2d", "1/3", "2/3", 0.3744], ["S", "2d", "1/3", "2/3", 0.7412]], "relaxed_in": "r²SCAN", "starting_structure": "a measured one from the Crystallography Open Database"}, "ground_state": {"method": "r²SCAN", "program": "our DFT code", "energy_above_hull_meV_per_atom": 17, "magnetic_order": "none"}, "notes_on_the_results": {"notes": ["As the Fermi level rises through the gap, the defect's charge goes from +1 to 0. (+1/0) lies 0.71 eV above the valence-band top and 1.71 eV below the conduction-band bottom. No negative state was found to be stable in the gap (though the crossing (0/−1) lies only 0.43 eV inside the conduction band).", "Counting from the valence-band top, the study from r²SCAN's energies, in the same gap, has (+1/0) at 0.80 eV.", "At a charge of +1, with three unpaired electrons and 88% of the atoms' spin on one Co, it has 4 S at 2.30 to 2.33 Å and 3 Cu at 2.85 Å, where Cu had 4 S at 2.37 Å and 3 Cu at 2.78 Å. At a charge of 0, with two unpaired electrons and 96% of the atoms' spin on one Co, it has 4 S at 2.37 Å and 3 Cu at 2.78 to 2.81 Å, where Cu had 4 S at 2.37 Å and 3 Cu at 2.78 Å.", "In HSE06 some of the charge is in a band at a charge of +4 and +2, so those are left out.", "HSE06 often makes so wide a gap too narrow, by a few tenths of an eV or, in the widest, by over 2 eV, so levels may lie further from one edge or both than is given, and one just inside the true gap may be missed.", "The remaining notes are on the crystal's structure and ground state.", "Only estimates put some other structures of this formula higher, so one may still be lower. They rest partly on a stored DFT result in our DFT code's r²SCAN+rVV10, shifted by a fit to the scale of our DFT code's r²SCAN, and partly on a structure that a learned potential relaxed, and DFT didn't."]}, "run_times": {"this_property": ["Our DFT code, r²SCAN single point (5 atoms, 144 k-points): 5 s on 4 vCPUs (AMD EPYC).", "Our DFT code, HSE06 single point with band energies (5 atoms, 144 k-points, bands at 2 k-points): 21 s on 16 vCPUs (AMD EPYC).", "Our DFT code, r²SCAN single point with band energies (5 atoms, 243 k-points, bands at 4 k-points): 5 s on 4 vCPUs (AMD EPYC).", "Our DFT code, r²SCAN DFPT Γ-point phonons, permittivity and Born charges with their ground state (5 atoms, 196 k-points, further k-points of its own for the field's response): 46 s on 4 vCPUs (AMD EPYC).", "pydefect, finite-size charge corrections, 39 runs: 2 to 3 s each on 4 vCPUs, summing to 85 s.", "Its runs, timed or not, include those on the perfect crystal, and the semilocal search for the defect's structures."]}}